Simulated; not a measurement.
{"formula": "K3SiTe3", "space_group": "C2/m", "property": "electric field gradients and quadrupole couplings", "method": {"name": "r²SCAN+rVV10", "program": "dft", "known_error": "In our tests on 74 crystals, 83 quadrupole couplings of various elements lay typically 10% from the measured ones, and within 25% four times in five, though small ones can be far off."}, "notes": ["The gradients are for atoms at rest. Vzz is the tensor's principal value of largest size. A coupling is the size of eQVzz/h, for the isotope's tabulated quadrupole moment Q (Stone, IAEA, INDC(NDS)-0833, 2021). A site's number counts its element's sites in the structure's order.", "Spin–orbit coupling is left out, which can move the gradients at and beside Te. In our tests it moved some heavy elements' by next to nothing, and Bi's in Bi₂Se₃ by over half.", "The remaining notes are on the crystal's structure and ground state.", "The gap in r²SCAN+rVV10 is typically 20 to 30% too narrow, by our tests."], "structure": {"cell": {"a": 9.602, "b": 13.567, "c": 8.82, "beta": 116.99}, "sites": [["K", "4e", 0.25, 0.25, 0], ["K", "4h", 0, 0.1579, 0.5], ["K", "4i", 0.2923, 0, 0.3249], ["Si", "4i", 0.3921, 0, 0.8605], ["Te", "4i", 0.1361, 0, 0.8783], ["Te", "8j", 0.0977, 0.3483, 0.2983]], "relaxed_in": "r²SCAN+rVV10", "starting_structure": "a measured one from the Crystallography Open Database"}, "values": {"sites": {"K1": {"Vzz_1e21_V_per_m2": 1.67, "asymmetry": 0.77, "Vzz_axis": "at 83° to its shortest bond (to Te)", "isotope": "39K", "quadrupole_coupling_size_MHz": 2.43, "highest_NQR_line_MHz": 1.33}, "K2": {"Vzz_1e21_V_per_m2": -1.84, "asymmetry": 0.15, "Vzz_axis": "towards a neighbouring Te", "isotope": "39K", "quadrupole_coupling_size_MHz": 2.68, "highest_NQR_line_MHz": 1.34}, "K3": {"Vzz_1e21_V_per_m2": -1.33, "asymmetry": 0.07, "Vzz_axis": "at 13° to its shortest bond (to Te)", "isotope": "39K", "quadrupole_coupling_size_MHz": 1.94, "highest_NQR_line_MHz": 0.972}, "Si": {"Vzz_1e21_V_per_m2": -2.34, "asymmetry": 0.03}, "Te1": {"Vzz_1e21_V_per_m2": 48.5, "asymmetry": 0.15}, "Te2": {"Vzz_1e21_V_per_m2": 46.8, "asymmetry": 0.03}}}, "ground_state": {"method": "r²SCAN+rVV10", "program": "dft", "energy_above_hull_meV_per_atom": 0, "magnetic_order": "none"}, "run_times": {"this_property": ["r²SCAN+rVV10 single point with electric field gradients (14 atoms, 84 k-points): 13 s on 16 vCPUs (AMD EPYC)."]}}